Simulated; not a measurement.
{"material": "amorphous Al₁O₁.₀₉N₀.₂₇ on monolayer WS₂", "family": "amorphous insulators on monolayer channels", "design": {"channel": "WS2", "host": "Al", "guest": null, "share": 0.4, "nitrogen": 0.2}, "what": "one periodic stack of amorphous Al₁O₁.₀₉N₀.₂₇ and monolayer WS₂, with two interfaces", "formula": "Al59W12H8N17O67S24", "method": "A stack is periodic, with one perfect trigonal prismatic sheet of 12 formula units between the two faces of a film of the insulator. The film was melted and quenched alone by the learned potential PET-MAD, with every mass set to 25 u, and four hydrogens on each face, which extra anions balance (two H₂O in an oxide). Restraints kept it within 21 Å, the anions apart, and each hydrogen on an anion near its face. That potential, with D3's dispersion, laid the sheet on the film and set the stack's height. Then r²SCAN+rVV10 relaxed its atoms for up to about eight steps at Γ, and r²SCAN at one other k-point lined up the sheet and the film's middle by the potentials at their atoms. The insulator's edges are medians over 6 cells of the glass alone, which PET-MAD quenched and r²SCAN relaxed. They are from PBE0 with 1/ε∞ of exact exchange, in one snapshot of PET-MAD's zero-point and 300 K vibrations. The sheet is cut from the 2H crystal, as r²SCAN+rVV10 relaxes that. Its edges are the free sheet's in HSE06, each moved as spin–orbit coupling moves r²SCAN's. The code is our DFT code, but for the crystal, the spin–orbit shifts and the glass's ε∞, which are VASP's.", "check_against_measurements": {"summary": "This method failed its check, against 20 barriers for holes by photoemission on MoS₂ and WS₂ of one or more layers. A change of insulator was 1.31 eV off (root mean square), where 0.5 was allowed and predicting no change gives 1.28. The values were 1.0 eV off, and the worst, one each of TiO₂ and ZnO, 2.5 eV. Three changes of channel on silica were 0.95 eV off, against 0.57. Six conduction edges by internal photoemission were from 0.4 eV too low to 1.4 eV too high. These figures are from before hydrogen was tethered to the anions in the melt. The channel's gap, which the barrier for electrons subtracts, is unchecked, as are the density, the permittivity and the bonds.", "properties": {}}, "caveats": ["The barriers rest on the dipoles of the film's faces, which the potential and the assumed amount of hydrogen set, and the standard errors leave that out. The potential feels no long-range field, and nothing keeps a film unpolarised. So a stack's barriers are for the film's middle, between faces whose own can differ by 2 eV. An insulator that is grown on a sheet may meet it quite differently, and its screening of the sheet's gap isn't included.", "A stack has a gap if r²SCAN gives it over 0.3 eV at its one k-point. The others are averaged in, and the mean is unsound if they are the majority.", "By our own rule, a cell is partly crystallised if its cations' strongest Bragg peak is over half a perfect crystal's. Glassy ones have 0.15 to 0.4 of it, and some lie between.", "The hybrid's gaps of these glasses can miss those of real films by about 2 eV either way. Silica's is 9.9 eV against a measured 8.9 (Afanas'ev and Stesmans, 2000).", "The quick quench leaves defects in some films, such as molecules of water, or silicon with under four anions."], "against_photoemission": "This very pair wasn't compared. In the check's Al₂O₃ on monolayer WS₂, the barrier for holes is 0.32 eV above one group's measured value. Nitrogen moves the valence edge, and this design may miss by another amount.", "this_stack": {"electron_barrier_ev": 2.001, "hole_barrier_ev": 1.832, "r2scan_gap_at_one_k_point_ev": 1.756}, "mean_of_all_stacks": {"electron_barrier_ev": 1.687, "hole_barrier_ev": 2.151, "percent_with_a_gap": 100.0}, "partly_crystallised": false, "strongest_bragg_peak_of_the_cations": 0.182, "closest_pair_across_without_hydrogen": {"atoms": "S–O", "angstrom": 2.71}, "hydrogens_on_no_anion": 0, "oxygens_with_two_or_more_hydrogens": 0, "quench_ps": 14.1, "structure_from_learned_potential": {"lattice_angstrom": [[10.97, 0.0, 0.0], [-5.485, 9.5, 0.0], [0.0, 0.0, 25.498]], "sites_fractional": [["W", 0.1513, 0.6712, 0.065], ["S", 0.8195, 0.3386, 0.0045], ["S", 0.8181, 0.3391, 0.1268], ["W", 0.3193, 0.0053, 0.064], ["S", 0.9853, 0.6709, 0.0037], ["S", 0.985, 0.6722, 0.1264], ["W", 0.1521, 0.1723, 0.0649], ["S", 0.8188, 0.8396, 0.0039], ["S", 0.8172, 0.8359, 0.1257], ["W", 0.3186, 0.5054, 0.0647], ["S", 0.9829, 0.1707, 0.0058], ["S", 0.9859, 0.1717, 0.1273], ["W", 0.4856, 0.8387, 0.0648], ["S", 0.1504, 0.5028, 0.0039], ["S", 0.1529, 0.5059, 0.1265], ["W", 0.4858, 0.3385, 0.0644], ["S", 0.1517, 0.006, 0.0032], ["S", 0.1526, 0.0053, 0.1248], ["W", 0.6511, 0.6709, 0.0647], ["S", 0.3184, 0.3384, 0.0038], ["S", 0.3201, 0.34, 0.1256], ["W", 0.8174, 0.0046, 0.0661], ["S", 0.4849, 0.6716, 0.0034], ["S", 0.4853, 0.6718, 0.126], ["W", 0.6519, 0.1716, 0.0652], ["S", 0.3182, 0.8376, 0.0032], ["S", 0.3185, 0.8387, 0.1255], ["W", 0.8187, 0.5053, 0.0653], ["S", 0.4861, 0.1717, 0.0031], ["S", 0.4848, 0.172, 0.1257], ["W", 0.9851, 0.8375, 0.0645], ["S", 0.6529, 0.5055, 0.0033], ["S", 0.6513, 0.505, 0.1261], ["W", 0.9849, 0.3382, 0.066], ["S", 0.653, 0.0057, 0.0039], ["S", 0.6506, 0.0048, 0.1267], ["Al", 0.3141, 0.9796, 0.606], ["O", 0.0004, 0.5038, 0.4112], ["O", 0.3723, 0.7997, 0.2867], ["Al", 0.2328, 0.8491, 0.5068], ["O", 0.323, 0.4874, 0.5231], ["O", 0.9553, 0.2937, 0.782], ["N", 0.1768, 0.96, 0.7618], ["O", 0.4635, 0.5272, 0.697], ["O", 0.8524, 0.5217, 0.5098], ["Al", 0.0271, 0.9548, 0.5603], ["Al", 0.7868, 0.1461, 0.4372], ["Al", 0.3682, 0.2289, 0.3317], ["N", 0.7579, 0.3525, 0.5976], ["Al", 0.568, 0.9605, 0.7082], ["Al", 0.1759, 0.1736, 0.8662], ["Al", 0.0718, 0.1538, 0.6361], ["Al", 0.3965, 0.9791, 0.2878], ["Al", 0.5111, 0.5856, 0.5366], ["Al", 0.2829, 0.4842, 0.3572], ["O", 0.211, 0.48, 0.7273], ["Al", 0.909, 0.1543, 0.5331], ["O", 0.8065, 0.4034, 0.322], ["O", 0.1272, 0.4983, 0.8358], ["O", 0.2981, 0.8688, 0.8492], ["Al", 0.1205, 0.2815, 0.2945], ["Al", 0.5735, 0.6667, 0.8162], ["O", 0.7254, 0.0145, 0.7433], ["Al", 0.7594, 0.5486, 0.8369], ["O", 0.4379, 0.6959, 0.7907], ["O", 0.354, 0.0753, 0.6682], ["O", 0.2772, 0.8342, 0.6466], ["O", 0.7676, 0.5999, 0.2437], ["O", 0.7189, 0.7794, 0.4181], ["Al", 0.6754, 0.4682, 0.6054], ["Al", 0.1972, 0.6227, 0.4289], ["Al", 0.1904, 0.4392, 0.5689], ["Al", 0.1809, 0.8826, 0.3874], ["Al", 0.305, 0.3957, 0.4625], ["O", 0.2019, 0.3388, 0.6195], ["O", 0.6159, 0.0556, 0.4023], ["Al", 0.3519, 0.7312, 0.6199], ["O", 0.6594, 0.5758, 0.3446], ["N", 0.4836, 0.7784, 0.6788], ["O", 0.5226, 0.6332, 0.2601], ["O", 0.5485, 0.0004, 0.4971], ["Al", 0.9243, 0.7305, 0.2676], ["Al", 0.6254, 0.1543, 0.5377], ["Al", 0.5309, 0.1888, 0.6477], ["O", 0.1926, 0.7312, 0.7505], ["N", 0.85, 0.0521, 0.4739], ["O", 0.2192, 0.4658, 0.4219], ["O", 0.3921, 0.7258, 0.4492], ["N", 0.2047, 0.2111, 0.2432], ["Al", 0.9061, 0.8297, 0.8481], ["N", 0.5723, 0.5072, 0.8268], ["Al", 0.3204, 0.1273, 0.4921], ["Al", 0.6936, 0.0787, 0.3372], ["O", 0.9034, 0.2605, 0.8912], ["N", 0.2605, 0.0262, 0.326], ["N", 0.9827, 0.9145, 0.2402], ["O", 0.9111, 0.707, 0.8046], ["Al", 0.1706, 0.0188, 0.2606], ["Al", 0.5129, 0.7558, 0.2989], ["Al", 0.8762, 0.7786, 0.6621], ["O", 0.9667, 0.0479, 0.7492], ["O", 0.9663, 0.7187, 0.6964], ["Al", 0.4778, 0.8226, 0.5057], ["Al", 0.9434, 0.3977, 0.3537], ["O", 0.4866, 0.6548, 0.5963], ["Al", 0.0457, 0.7589, 0.756], ["O", 0.3036, 0.9899, 0.2295], ["Al", 0.1856, 0.6665, 0.3068], ["Al", 0.5239, 0.6788, 0.4237], ["N", 0.5769, 0.1123, 0.2973], ["Al", 0.3974, 0.3365, 0.6912], ["O", 0.6019, 0.4909, 0.5452], ["Al", 0.1459, 0.3914, 0.7908], ["O", 0.0304, 0.1197, 0.5665], ["O", 0.4358, 0.9433, 0.7508], ["Al", 0.9423, 0.3857, 0.8417], ["O", 0.3449, 0.7966, 0.5517], ["O", 0.5989, 0.7584, 0.5046], ["Al", 0.1575, 0.1179, 0.7511], ["O", 0.7253, 0.6388, 0.6294], ["Al", 0.795, 0.9036, 0.7533], ["Al", 0.2863, 0.9205, 0.7119], ["O", 0.0716, 0.7138, 0.2792], ["Al", 0.8679, 0.9493, 0.2916], ["O", 0.4928, 0.0937, 0.588], ["Al", 0.7885, 0.8692, 0.4803], ["N", 0.9554, 0.2394, 0.668], ["Al", 0.6102, 0.5427, 0.2757], ["O", 0.1949, 0.5577, 0.6199], ["O", 0.6871, 0.9176, 0.3094], ["Al", 0.9427, 0.6046, 0.4487], ["N", 0.2146, 0.2688, 0.8017], ["O", 0.8956, 0.8347, 0.5203], ["O", 0.8543, 0.2149, 0.3727], ["O", 0.2422, 0.2211, 0.4732], ["O", 0.2714, 0.321, 0.3391], ["O", 0.8172, 0.6854, 0.8923], ["O", 0.9874, 0.7631, 0.4084], ["O", 0.5261, 0.3476, 0.6444], ["Al", 0.5865, 0.6792, 0.6558], ["O", 0.4391, 0.2793, 0.7476], ["N", 0.2989, 0.9731, 0.4465], ["O", 0.7615, 0.1169, 0.5755], ["O", 0.643, 0.1317, 0.6757], ["O", 0.7482, 0.5278, 0.4295], ["O", 0.2131, 0.7372, 0.3729], ["O", 0.7474, 0.8228, 0.8165], ["O", 0.8841, 0.8162, 0.3245], ["O", 0.8131, 0.4301, 0.8397], ["O", 0.508, 0.3458, 0.2812], ["O", 0.4426, 0.6507, 0.3581], ["Al", 0.3323, 0.7942, 0.7964], ["O", 0.9615, 0.1298, 0.2982], ["Al", 0.4186, 0.3257, 0.8099], ["O", 0.1274, 0.2426, 0.9155], ["O", 0.2044, 0.202, 0.6894], ["Al", 0.3869, 0.6251, 0.7236], ["Al", 0.1304, 0.411, 0.666], ["Al", 0.8124, 0.7142, 0.3809], ["Al", 0.8967, 0.1667, 0.7346], ["Al", 0.2436, 0.9852, 0.8314], ["Al", 0.7951, 0.2204, 0.6323], ["O", 0.9922, 0.9448, 0.632], ["N", 0.2093, 0.9774, 0.5488], ["Al", 0.8766, 0.393, 0.5386], ["Al", 0.4969, 0.0759, 0.4434], ["O", 0.1229, 0.6821, 0.4802], ["O", 0.7433, 0.7925, 0.7002], ["Al", 0.5843, 0.4554, 0.3959], ["O", 0.0175, 0.3565, 0.543], ["N", 0.5283, 0.2302, 0.4893], ["N", 0.4892, 0.5004, 0.4432], ["O", 0.0703, 0.9789, 0.8586], ["Al", 0.6583, 0.4291, 0.4906], ["N", 0.1303, 0.4631, 0.3155], ["O", 0.7834, 0.255, 0.4907], ["O", 0.5164, 0.2805, 0.3735], ["Al", 0.6306, 0.2944, 0.3101], ["N", 0.3477, 0.1717, 0.8588], ["H", 0.9733, 0.926, 0.2012], ["H", 0.3069, 0.2813, 0.2338], ["H", 0.3009, 0.9446, 0.1965], ["H", 0.1517, 0.1922, 0.2085], ["H", 0.0458, 0.2556, 0.9095], ["H", 0.4078, 0.1728, 0.8894], ["H", 0.7702, 0.6736, 0.9254], ["H", 0.8247, 0.2371, 0.9137]]}, "structure_after_r2scan": {"lattice_angstrom": [[10.97, 0.0, 0.0], [-5.485, 9.5, 0.0], [0.0, 0.0, 25.498]], "sites_fractional": [["W", 0.1433, 0.6784, 0.0649], ["S", 0.8114, 0.3468, 0.0046], ["S", 0.8101, 0.3466, 0.1278], ["W", 0.3116, 0.013, 0.0642], ["S", 0.9772, 0.6788, 0.0037], ["S", 0.9781, 0.6801, 0.1271], ["W", 0.1443, 0.1803, 0.0652], ["S", 0.8105, 0.8472, 0.0041], ["S", 0.8092, 0.8438, 0.1267], ["W", 0.3109, 0.5133, 0.0648], ["S", 0.975, 0.1784, 0.0058], ["S", 0.9778, 0.1793, 0.128], ["W", 0.4783, 0.846, 0.0647], ["S", 0.1422, 0.5106, 0.0035], ["S", 0.1452, 0.5136, 0.1271], ["W", 0.4781, 0.3464, 0.065], ["S", 0.144, 0.0139, 0.0032], ["S", 0.1458, 0.0133, 0.1255], ["W", 0.643, 0.6783, 0.0652], ["S", 0.3113, 0.3461, 0.0037], ["S", 0.3125, 0.3483, 0.1262], ["W", 0.8099, 0.0126, 0.0665], ["S", 0.4776, 0.6793, 0.003], ["S", 0.4771, 0.6794, 0.1266], ["W", 0.6445, 0.1797, 0.0657], ["S", 0.3106, 0.845, 0.003], ["S", 0.3109, 0.845, 0.1254], ["W", 0.8108, 0.5133, 0.0659], ["S", 0.4791, 0.1801, 0.0033], ["S", 0.4772, 0.1795, 0.1265], ["W", 0.9776, 0.8458, 0.065], ["S", 0.6448, 0.5127, 0.0036], ["S", 0.643, 0.5123, 0.1271], ["W", 0.9771, 0.346, 0.0664], ["S", 0.6456, 0.0139, 0.0039], ["S", 0.6425, 0.012, 0.1275], ["Al", 0.316, 0.9782, 0.6061], ["O", 0.0021, 0.5018, 0.4106], ["O", 0.3736, 0.7971, 0.2866], ["Al", 0.234, 0.8467, 0.507], ["O", 0.3268, 0.4867, 0.5235], ["O", 0.9578, 0.2931, 0.7826], ["N", 0.1779, 0.958, 0.7613], ["O", 0.466, 0.5262, 0.6971], ["O", 0.852, 0.5186, 0.5087], ["Al", 0.0292, 0.9541, 0.5605], ["Al", 0.7894, 0.1442, 0.4369], ["Al", 0.3712, 0.2268, 0.3316], ["N", 0.7593, 0.3504, 0.597], ["Al", 0.5703, 0.9597, 0.7085], ["Al", 0.1775, 0.1712, 0.866], ["Al", 0.074, 0.1532, 0.6361], ["Al", 0.3983, 0.977, 0.2878], ["Al", 0.5142, 0.5859, 0.5376], ["Al", 0.2846, 0.4811, 0.3578], ["O", 0.2128, 0.4781, 0.7274], ["Al", 0.9113, 0.1536, 0.5325], ["O", 0.8094, 0.4028, 0.3209], ["O", 0.1307, 0.4967, 0.8369], ["O", 0.2988, 0.8667, 0.8492], ["Al", 0.1223, 0.2789, 0.2951], ["Al", 0.5756, 0.6641, 0.8155], ["O", 0.7276, 0.0143, 0.7437], ["Al", 0.7611, 0.546, 0.8359], ["O", 0.4394, 0.693, 0.7906], ["O", 0.3573, 0.0752, 0.6681], ["O", 0.281, 0.834, 0.6471], ["O", 0.7682, 0.5985, 0.2427], ["O", 0.7205, 0.7772, 0.4183], ["Al", 0.6777, 0.467, 0.605], ["Al", 0.1995, 0.6208, 0.4291], ["Al", 0.1932, 0.4401, 0.5687], ["Al", 0.1829, 0.8804, 0.388], ["Al", 0.307, 0.3933, 0.4631], ["O", 0.203, 0.338, 0.6191], ["O", 0.6173, 0.0521, 0.4025], ["Al", 0.3558, 0.7312, 0.6204], ["O", 0.6597, 0.5739, 0.3437], ["N", 0.4866, 0.7773, 0.6796], ["O", 0.5223, 0.6302, 0.2595], ["O", 0.5514, 0.9982, 0.4972], ["Al", 0.9247, 0.7263, 0.268], ["Al", 0.6269, 0.1528, 0.5374], ["Al", 0.5335, 0.1879, 0.6471], ["O", 0.1954, 0.7297, 0.7504], ["N", 0.8575, 0.0529, 0.4728], ["O", 0.221, 0.4636, 0.4226], ["O", 0.394, 0.7234, 0.4493], ["N", 0.2057, 0.2093, 0.2432], ["Al", 0.9082, 0.8271, 0.8472], ["N", 0.5746, 0.5051, 0.8263], ["Al", 0.3224, 0.1249, 0.4926], ["Al", 0.6935, 0.0755, 0.337], ["O", 0.9077, 0.2648, 0.8932], ["N", 0.2625, 0.0242, 0.3266], ["N", 0.9833, 0.9109, 0.2408], ["O", 0.9137, 0.7044, 0.8039], ["Al", 0.1706, 0.0166, 0.2619], ["Al", 0.514, 0.7527, 0.2991], ["Al", 0.8785, 0.7764, 0.6617], ["O", 0.9698, 0.0491, 0.7491], ["O", 0.9672, 0.7136, 0.6957], ["Al", 0.4792, 0.8204, 0.5058], ["Al", 0.9451, 0.3957, 0.3531], ["O", 0.4901, 0.6563, 0.5967], ["Al", 0.048, 0.7562, 0.755], ["O", 0.3039, 0.9897, 0.2302], ["Al", 0.1875, 0.664, 0.307], ["Al", 0.5264, 0.6767, 0.4239], ["N", 0.5794, 0.1103, 0.2961], ["Al", 0.4005, 0.3355, 0.691], ["O", 0.6037, 0.4901, 0.545], ["Al", 0.1488, 0.3906, 0.7912], ["O", 0.0301, 0.1177, 0.567], ["O", 0.4386, 0.9428, 0.7512], ["Al", 0.946, 0.386, 0.8421], ["O", 0.3461, 0.7945, 0.5518], ["O", 0.601, 0.7565, 0.5044], ["Al", 0.1604, 0.1174, 0.7508], ["O", 0.7271, 0.6371, 0.6295], ["Al", 0.7986, 0.9044, 0.7529], ["Al", 0.2901, 0.9215, 0.712], ["O", 0.0722, 0.7097, 0.2795], ["Al", 0.8694, 0.9454, 0.2928], ["O", 0.4942, 0.0922, 0.5876], ["Al", 0.7917, 0.869, 0.4801], ["N", 0.9575, 0.239, 0.668], ["Al", 0.6108, 0.5403, 0.275], ["O", 0.1979, 0.5575, 0.6203], ["O", 0.6885, 0.9143, 0.3096], ["Al", 0.9447, 0.6022, 0.4482], ["N", 0.2174, 0.2679, 0.8018], ["O", 0.896, 0.8333, 0.5212], ["O", 0.8543, 0.2133, 0.3722], ["O", 0.2437, 0.2189, 0.4744], ["O", 0.2738, 0.3186, 0.3394], ["O", 0.8183, 0.683, 0.8913], ["O", 0.9904, 0.7615, 0.4088], ["O", 0.5287, 0.3465, 0.644], ["Al", 0.5895, 0.6799, 0.6561], ["O", 0.4406, 0.2768, 0.7473], ["N", 0.3012, 0.9711, 0.447], ["O", 0.7641, 0.1155, 0.5753], ["O", 0.6447, 0.1297, 0.6751], ["O", 0.7511, 0.5292, 0.428], ["O", 0.2159, 0.7357, 0.3731], ["O", 0.7495, 0.8208, 0.8157], ["O", 0.8859, 0.8116, 0.3251], ["O", 0.8152, 0.4279, 0.8395], ["O", 0.5094, 0.3432, 0.2805], ["O", 0.444, 0.6477, 0.3582], ["Al", 0.3347, 0.7937, 0.7964], ["O", 0.9648, 0.1256, 0.2993], ["Al", 0.4209, 0.3241, 0.8095], ["O", 0.127, 0.2358, 0.9162], ["O", 0.2069, 0.2021, 0.6892], ["Al", 0.3882, 0.6231, 0.7232], ["Al", 0.1323, 0.4104, 0.666], ["Al", 0.8134, 0.7097, 0.3817], ["Al", 0.8986, 0.1669, 0.7349], ["Al", 0.2437, 0.9824, 0.8312], ["Al", 0.7974, 0.219, 0.632], ["O", 0.9959, 0.9435, 0.6324], ["N", 0.2108, 0.9757, 0.5489], ["Al", 0.8785, 0.3921, 0.5379], ["Al", 0.4988, 0.0733, 0.4437], ["O", 0.1246, 0.6794, 0.4803], ["O", 0.7474, 0.7933, 0.6998], ["Al", 0.5857, 0.4532, 0.3947], ["O", 0.0201, 0.3566, 0.5428], ["N", 0.5305, 0.2284, 0.489], ["N", 0.491, 0.4967, 0.4427], ["O", 0.0717, 0.9759, 0.8581], ["Al", 0.6572, 0.428, 0.4897], ["N", 0.1325, 0.4602, 0.3156], ["O", 0.7865, 0.2523, 0.4908], ["O", 0.5207, 0.2791, 0.3726], ["Al", 0.6336, 0.2928, 0.309], ["N", 0.3495, 0.1695, 0.8586], ["H", 0.9742, 0.9236, 0.2019], ["H", 0.3077, 0.2789, 0.2333], ["H", 0.2975, 0.9421, 0.1975], ["H", 0.1507, 0.188, 0.2089], ["H", 0.0457, 0.2494, 0.9106], ["H", 0.4111, 0.17, 0.8884], ["H", 0.766, 0.6706, 0.9231], ["H", 0.8159, 0.2226, 0.9086]]}, "definitions": "The barrier for holes is the channel's valence edge less the insulator's, and that for electrons is the insulator's conduction edge less the channel's. By our own rule, the glass's valence edge passes over one filled level for every 20 anions, which in oxides usually puts it 0.2 to 0.7 eV under the highest, and with nitrogen can put it further. Its conduction edge passes over up to as many empty levels that are spread over fewer than ten atoms.", "run_times": ["r²SCAN and HSE06 on the channel in our DFT code, 2 runs (3 to 12 atoms): 22 to 28 s each on 16 vCPUs (AMD EPYC, Intel Xeon).", "melt, quench and vibrations of the glass with PET-MAD, 6 runs (130 atoms): 1,934 to 3,005 s each on 4 vCPUs (AMD EPYC).", "r²SCAN relaxation of the glass in our DFT code, 6 runs (130 atoms): 76 to 394 s each on 16 vCPUs (AMD EPYC, Intel Xeon).", "levels of the glass in our DFT code, once with HSE06 and twice with dielectric-dependent PBE0, 6 runs (130 atoms): 138 to 437 s each on 16 vCPUs (AMD EPYC, Intel Xeon).", "melt and quench of the film with PET-MAD, 16 runs (151 atoms): 1,506 to 2,755 s each on 4 vCPUs (AMD EPYC, Intel Xeon).", "relaxation of the sheet on the film with PET-MAD and D3, 16 runs (187 atoms): 468 to 978 s each on 4 vCPUs (AMD EPYC, Intel Xeon).", "r²SCAN+rVV10 relaxation of the stack in our DFT code, 16 runs (187 atoms): 49 to 110 s each on 16 vCPUs (AMD EPYC, Intel Xeon)."]}